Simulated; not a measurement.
{"material": "amorphous SiO₂/largely crystalline HfO₂ with an oxide layer of 75% Be and 25% Ge", "family": "dipole layers between amorphous silica and largely crystalline hafnia", "design": {"dopant": "Be", "codopant": "Ge", "share": 25}, "added_cations_1e14_per_cm2": {"Be": 5.44, "Ge": 1.81}, "method": "Learned potentials made this structure. NEP89 quenched the two films, and PET-MAD relaxed them, and then, with every mass set to 25 u, melted the middle of the stack at 5000 K, held it at 3200 K for 4.5 ps, cooled it to 1400 K in 9 ps and then to 100 K, and relaxed it. r²SCAN at 500 eV (PAW, Γ point, dipole correction) then relaxed it for up to 12 steps, towards 0.12 eV/Å. Atoms tagged 0 stayed where the potentials put them, and those tagged 2 moved as one body. The undoped stacks' and crystalline oxides' values were calculated beforehand in the DFT code, with the same PAW files. A threshold shift is the vacuum step of a blank, which is the same stack with a layer of HfO₂, less this stack's.", "check_against_measurements": "This method missed its check: for six elements, differences between mean shifts were 0.32 V off, where 0.25 was allowed and predicting no change gives 0.44. That supports a large change's direction, and not its size. The other quantities are unchecked. No measured shift was compared for Be. No measured shift was compared for Ge.", "limits": "There is no silicon channel, gate metal or fixed charge, and the layer was put at the interface by hand. The potentials have no explicit long-range electrostatics. PET-MAD's energies favour large dipoles more than r²SCAN's do, so it probably exaggerates differences between layers. The slab's free faces can set its gap. The melt's height is fixed by an assumed volume for each oxide, which the added thickness mostly repeats.", "note": "This is one small glass. Its step scatters from glass to glass by 0.6 to 1.2 V, depending on the layer, so only the mean of many is a prediction. A state's shares are as the DFT code divides it among the atoms, and another division would give other shares.", "zero_of_the_shifts": "The blank only adds HfO₂ to HfO₂, which should shift nothing, yet its vacuum step lies 0.26 ± 0.05 V from that of the stack with no layer, for an unknown cause. So the zero of these shifts is unsure by about that much, and those from the blank were mostly more negative than the measured ones.", "threshold_shift_of_all_cells_V": {"mean": 0.095, "standard_error": 0.079, "cells": 124, "mean_from_the_stack_with_no_layer": 0.355}, "r2SCAN": {"vacuum_step_hafnia_less_silica_eV": -0.939, "slab_gap_eV": 4.217, "highest_filled_state_shares": {"Si": 0.0, "O": 0.94, "Hf": 0.05, "Be": 0.0, "Ge": 0.0}, "lowest_empty_state_shares": {"Si": 0.01, "O": 0.45, "Hf": 0.5, "Be": 0.01, "Ge": 0.03}, "threshold_shift_V": -0.466, "largest_force_left_eV_per_angstrom": 0.113, "dopants": {"Be": {"effective_coordination_number": 3.52, "oxygen_bond_angstrom": 1.61, "share_of_its_oxygens_on_Si": 0.17, "share_of_its_oxygens_on_Hf": 0.83}, "Ge": {"effective_coordination_number": 3.97, "oxygen_bond_angstrom": 1.753, "share_of_its_oxygens_on_Si": 0.75, "share_of_its_oxygens_on_Hf": 0.25}}, "Si_O_Si_bridges": 42, "oxygens_on_one_Si": 12, "O_O_bonds": 0}, "structure_from_the_learned_potentials": {"cell_angstrom": [10.5, 10.5, 28.0], "elements": "Si O Si O O Si Si O Si O O O O Si O Si O O O O Si O Si O O Si Si Si O O O O Si O O Si O O O Si O O O Si O Si O O O O O O O Si Si O O O O O O O Si Si Si O Si O O Si O O O Hf O O O Hf Hf O Hf O O O O O O O O O O Hf O O O Hf O O O Hf O O O O O Hf O O O Hf O Hf O Hf Hf O Hf O O O O O Hf Hf O Hf Hf O O O Hf O Hf Hf O O Hf O O O Hf O Hf Hf O O Be Be Ge O O Be O O O Be Ge O Be O O Be", "tags": "000011000110111111111010000111101010110101001101010011001110000000001100122111212212122122211111112122112221221221221211122211112212211221222111111111111111111111", "positions_angstrom": [[4.75, 7.036, 8.793], [2.42, 5.132, 6.047], [0.911, 1.338, 6.312], [9.968, 1.146, 5.543], [6.11, 10.429, 11.763], [7.363, 5.635, 9.466], [4.015, 5.354, 6.425], [6.361, 6.863, 9.003], [9.177, 10.267, 5.976], [0.687, 9.997, 12.05], [2.672, 5.685, 14.376], [8.077, 5.046, 8.146], [2.406, 2.778, 11.686], [4.599, 0.364, 11.381], [7.034, 2.558, 12.014], [9.592, 6.712, 14.19], [2.938, 5.176, 10.664], [9.954, 6.901, 12.589], [4.629, 0.883, 9.815], [1.979, 8.921, 9.586], [1.746, 4.794, 9.555], [4.184, 5.686, 8.034], [3.46, 6.545, 11.419], [8.884, 2.545, 8.258], [4.571, 6.675, 5.637], [6.017, 2.934, 6.4], [1.333, 4.062, 6.641], [7.258, 1.045, 11.424], [2.142, 7.41, 11.962], [7.008, 5.184, 12.952], [7.761, 7.97, 11.697], [9.097, 10.41, 7.616], [0.894, 3.333, 11.897], [2.568, 8.235, 5.656], [4.379, 1.462, 12.56], [8.727, 3.839, 7.284], [3.288, 7.965, 14.54], [7.18, 1.167, 9.791], [7.56, 3.459, 6.195], [9.155, 7.268, 11.208], [10.188, 4.301, 6.647], [3.816, 0.124, 15.065], [1.618, 2.688, 5.806], [0.97, 7.788, 9.009], [1.355, 6.248, 9.004], [10.094, 0.604, 11.559], [4.386, 8.223, 7.733], [10.439, 2.072, 12.099], [6.209, 0.022, 7.652], [9.998, 0.637, 9.968], [0.701, 8.116, 7.474], [10.209, 9.089, 5.456], [0.596, 4.131, 10.515], [3.691, 2.893, 12.633], [6.171, 10.5, 6.022], [0.667, 1.459, 7.912], [8.634, 5.984, 10.387], [4.787, 3.961, 12.201], [4.14, 7.386, 10.217], [5.818, 1.536, 5.56], [7.659, 10.104, 5.446], [1.819, 3.884, 8.162], [4.148, 8.184, 6.11], [5.887, 1.155, 8.761], [1.2, 8.951, 6.17], [4.926, 4.071, 6.007], [9.696, 1.158, 8.502], [5.078, 9.391, 5.52], [0.804, 4.167, 13.273], [6.393, 4.073, 11.92], [1.77, 10.483, 6.182], [5.759, 2.565, 7.97], [10.442, 5.881, 17.714], [4.258, 2.46, 22.13], [0.257, 9.464, 20.542], [8.101, 3.439, 16.358], [7.122, 0.563, 18.891], [3.804, 9.156, 18.497], [6.924, 7.71, 21.027], [7.833, 9.181, 16.699], [4.26, 5.959, 22.129], [3.114, 0.711, 22.552], [9.442, 1.286, 17.837], [5.556, 7.709, 22.499], [3.198, 2.355, 16.837], [0.26, 5.962, 20.541], [5.508, 9.463, 20.543], [1.828, 1.105, 18.829], [0.305, 4.21, 22.496], [8.034, 2.46, 20.738], [8.036, 5.961, 20.736], [7.246, 4.814, 15.172], [5.928, 1.781, 17.119], [4.805, 7.336, 17.98], [7.4, 6.157, 16.836], [3.648, 2.474, 18.771], [7.691, 4.213, 18.946], [8.14, 7.487, 14.426], [8.364, 4.211, 22.549], [8.562, 5.965, 18.436], [5.505, 2.462, 20.543], [3.116, 7.712, 22.551], [5.362, 9.586, 17.259], [2.418, 5.904, 17.076], [0.254, 2.46, 20.539], [9.509, 2.46, 22.126], [3.113, 4.211, 22.554], [8.578, 0.362, 12.054], [5.555, 4.21, 22.499], [9.512, 9.46, 22.13], [2.541, 9.178, 16.934], [9.509, 5.96, 22.127], [0.308, 0.712, 22.498], [6.55, 7.396, 13.191], [1.672, 4.211, 21.026], [2.786, 9.462, 20.739], [6.308, 7.966, 16.392], [5.508, 5.96, 20.542], [1.195, 0.625, 15.869], [4.654, 4.175, 18.514], [2.286, 7.663, 18.962], [8.366, 0.713, 22.554], [4.26, 9.461, 22.128], [6.922, 0.711, 21.028], [1.049, 3.768, 16.222], [4.651, 1.972, 15.564], [7.744, 2.443, 17.942], [5.762, 8.808, 14.458], [2.783, 2.462, 20.741], [2.787, 5.96, 20.739], [1.154, 7.602, 17.148], [5.556, 0.712, 22.501], [1.672, 0.71, 21.024], [3.654, 5.831, 18.651], [0.511, 7.275, 14.975], [8.034, 9.461, 20.746], [1.674, 7.711, 21.025], [10.292, 8.714, 17.892], [8.365, 7.708, 22.553], [0.307, 7.712, 22.497], [6.922, 4.211, 21.025], [5.833, 3.366, 14.865], [0.846, 1.811, 17.276], [8.623, 9.584, 18.385], [10.211, 7.962, 10.126], [9.204, 5.238, 14.669], [2.485, 10.335, 15.862], [4.246, 9.194, 14.589], [1.97, 9.059, 11.328], [3.151, 3.029, 14.202], [1.96, 4.108, 18.846], [4.128, 6.53, 14.285], [5.615, 6.351, 14.976], [4.558, 6.612, 12.622], [3.518, 9.741, 11.717], [1.263, 4.86, 17.527], [1.824, 4.183, 14.7], [7.767, 7.754, 18.971], [1.999, 7.134, 14.349], [6.494, 4.588, 10.369], [4.371, 0.599, 18.867], [5.744, 0.441, 18.01]]}, "structure_after_r2SCAN": {"cell_angstrom": [10.5, 10.5, 28.0], "elements": "Si O Si O O Si Si O Si O O O O Si O Si O O O O Si O Si O O Si Si Si O O O O Si O O Si O O O Si O O O Si O Si O O O O O O O Si Si O O O O O O O Si Si Si O Si O O Si O O O Hf O O O Hf Hf O Hf O O O O O O O O O O Hf O O O Hf O O O Hf O O O O O Hf O O O Hf O Hf O Hf Hf O Hf O O O O O Hf Hf O Hf Hf O O O Hf O Hf Hf O O Hf O O O Hf O Hf Hf O O Be Be Ge O O Be O O O Be Ge O Be O O Be", "tags": "000011000110111111111010000111101010110101001101010011001110000000001100122111212212122122211111112122112221221221221211122211112212211221222111111111111111111111", "positions_angstrom": [[4.75, 7.036, 8.793], [2.42, 5.132, 6.047], [0.911, 1.338, 6.312], [9.968, 1.146, 5.543], [6.128, 10.376, 11.717], [7.359, 5.627, 9.446], [4.015, 5.354, 6.425], [6.361, 6.863, 9.003], [9.177, 10.267, 5.976], [0.676, 9.928, 12.041], [2.789, 5.635, 14.09], [8.077, 5.046, 8.146], [2.428, 2.692, 11.531], [4.626, 0.33, 11.35], [7.059, 2.515, 11.957], [9.692, 6.639, 14.015], [2.885, 5.165, 10.671], [10.015, 6.881, 12.422], [4.628, 0.862, 9.791], [1.995, 8.887, 9.612], [1.713, 4.783, 9.544], [4.184, 5.686, 8.034], [3.484, 6.497, 11.413], [8.884, 2.545, 8.258], [4.571, 6.675, 5.637], [6.017, 2.934, 6.4], [1.333, 4.062, 6.641], [7.276, 0.998, 11.393], [2.199, 7.4, 12.051], [7.067, 5.135, 12.813], [7.79, 8.01, 11.587], [9.097, 10.41, 7.616], [0.922, 3.261, 11.806], [2.568, 8.235, 5.656], [4.442, 1.454, 12.504], [8.727, 3.839, 7.284], [3.389, 7.896, 14.431], [7.195, 1.134, 9.763], [7.56, 3.459, 6.195], [9.157, 7.286, 11.107], [10.188, 4.301, 6.647], [3.9, 0.038, 14.857], [1.618, 2.688, 5.806], [0.97, 7.788, 9.009], [1.324, 6.241, 9.01], [10.101, 0.556, 11.554], [4.386, 8.223, 7.733], [10.485, 2.007, 12.099], [6.209, 0.022, 7.652], [10.011, 0.621, 9.961], [0.701, 8.116, 7.474], [10.209, 9.089, 5.456], [0.561, 4.063, 10.444], [3.708, 2.868, 12.481], [6.171, 10.5, 6.022], [0.667, 1.459, 7.912], [8.636, 5.976, 10.345], [4.794, 3.932, 12.027], [4.08, 7.369, 10.189], [5.818, 1.536, 5.56], [7.659, 10.104, 5.446], [1.819, 3.884, 8.162], [4.148, 8.184, 6.11], [5.887, 1.155, 8.761], [1.2, 8.951, 6.17], [4.926, 4.071, 6.007], [9.696, 1.158, 8.502], [5.078, 9.391, 5.52], [0.888, 4.164, 13.121], [6.411, 4.019, 11.828], [1.77, 10.483, 6.182], [5.759, 2.565, 7.97], [10.593, 5.743, 17.436], [4.363, 2.357, 21.812], [0.363, 9.361, 20.224], [8.22, 3.237, 16.036], [7.218, 0.461, 18.595], [3.921, 9.064, 18.245], [7.029, 7.607, 20.709], [7.975, 9.156, 16.426], [4.366, 5.856, 21.811], [3.22, 0.608, 22.234], [9.555, 1.14, 17.582], [5.662, 7.606, 22.182], [3.277, 2.249, 16.566], [0.365, 5.859, 20.224], [5.614, 9.36, 20.226], [1.928, 1.0, 18.531], [0.41, 4.107, 22.179], [8.139, 2.357, 20.42], [8.142, 5.858, 20.419], [7.368, 4.702, 14.969], [5.996, 1.702, 16.861], [4.921, 7.23, 17.722], [7.573, 6.012, 16.609], [3.782, 2.377, 18.476], [7.888, 4.113, 18.633], [8.243, 7.399, 14.282], [8.47, 4.108, 22.232], [8.742, 5.899, 18.199], [5.611, 2.359, 20.225], [3.222, 7.608, 22.233], [5.479, 9.484, 17.022], [2.548, 5.774, 16.763], [0.36, 2.356, 20.221], [9.615, 2.356, 21.808], [3.219, 4.108, 22.236], [8.588, 0.326, 12.043], [5.661, 4.106, 22.181], [9.618, 9.357, 21.812], [2.615, 9.126, 16.716], [9.614, 5.856, 21.809], [0.413, 0.609, 22.181], [6.626, 7.353, 13.086], [1.778, 4.108, 20.708], [2.892, 9.358, 20.422], [6.482, 7.848, 16.263], [5.614, 5.857, 20.224], [1.269, 0.534, 15.584], [4.786, 4.082, 18.213], [2.414, 7.539, 18.667], [8.472, 0.61, 22.236], [4.365, 9.358, 21.81], [7.028, 0.608, 20.71], [1.126, 3.684, 16.003], [4.739, 1.893, 15.289], [7.86, 2.324, 17.657], [5.869, 8.736, 14.333], [2.889, 2.358, 20.423], [2.892, 5.857, 20.422], [1.302, 7.485, 16.848], [5.662, 0.609, 22.183], [1.778, 0.607, 20.707], [3.769, 5.724, 18.359], [0.635, 7.196, 14.724], [8.14, 9.358, 20.428], [1.78, 7.608, 20.708], [10.339, 8.428, 17.642], [8.471, 7.605, 22.235], [0.412, 7.609, 22.18], [7.028, 4.108, 20.708], [5.907, 3.307, 14.615], [0.948, 1.721, 16.99], [8.776, 9.518, 18.096], [10.177, 8.0, 10.029], [9.321, 5.155, 14.465], [2.569, 10.259, 15.634], [4.357, 9.105, 14.481], [1.995, 9.039, 11.346], [3.194, 2.996, 14.041], [2.093, 4.013, 18.564], [4.229, 6.485, 14.204], [5.714, 6.279, 14.858], [4.655, 6.574, 12.519], [3.535, 9.726, 11.707], [1.379, 4.756, 17.269], [1.919, 4.185, 14.531], [7.782, 7.67, 18.63], [2.111, 7.113, 13.969], [6.513, 4.529, 10.281], [4.478, 0.502, 18.603], [5.842, 0.351, 17.734]]}, "run_times": ["melt and quench of 2 cells with the learned potential PET-MAD, 64 runs (162 atoms): 2,275 to 5,627 s each on 4 vCPUs (AMD EPYC, Intel Xeon).", "r²SCAN relaxation, 128 runs (162 atoms): 109 to 960 s each on 16 vCPUs (AMD EPYC, Intel Xeon).", "HSE06 single point, 4 runs (162 atoms): 334 to 816 s each on 16 vCPUs (AMD EPYC, Intel Xeon)."]}